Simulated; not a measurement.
{"formula": "Rb2LiVO4", "space_group": "Cmc2_1", "property": "electric field gradients and quadrupole couplings", "method": {"name": "r²SCAN", "program": "dft", "known_error": "In our tests on 74 crystals, 83 quadrupole couplings of various elements lay typically 10% from the measured ones, and within 25% four times in five, though small ones can be far off."}, "notes": ["The gradients are for atoms at rest. Vzz is the tensor's principal value of largest size. A coupling is the size of eQVzz/h, for the isotope's tabulated quadrupole moment Q (Stone, IAEA, INDC(NDS)-0833, 2021). A site's number counts its element's sites in the structure's order.", "The remaining notes are on the crystal's structure and ground state.", "In a chromate or an alkali metal's vanadate, the gap in r²SCAN can be too wide, as four were by 15 to 23% in our tests."], "caution": "Some of these results are doubtful; see the notes after them.", "values": {"sites": {"Rb1": {"Vzz_1e21_V_per_m2": -3.63, "asymmetry": 0.76, "isotope": "87Rb", "quadrupole_coupling_size_MHz": 11.7, "highest_NQR_line_MHz": 6.4}, "Rb2": {"Vzz_1e21_V_per_m2": 5.14, "asymmetry": 0.8, "isotope": "87Rb", "quadrupole_coupling_size_MHz": 16.6, "highest_NQR_line_MHz": 9.14}, "Li": {"Vzz_1e21_V_per_m2": 0.156, "asymmetry": 0.41, "isotope": "7Li", "quadrupole_coupling_size_MHz": 0.151, "highest_NQR_line_MHz": 0.077}, "V": {"Vzz_1e21_V_per_m2": 2.55, "asymmetry": 0.32, "Vzz_axis": "at 31° to its shortest bond (to O)", "isotope": "51V", "quadrupole_coupling_size_MHz": 3.21, "highest_NQR_line_MHz": 0.681}, "O1": {"Vzz_1e21_V_per_m2": 1.5, "asymmetry": 0.19, "isotope": "17O", "quadrupole_coupling_size_MHz": 0.929, "highest_NQR_line_MHz": 0.277}, "O2": {"Vzz_1e21_V_per_m2": 1.27, "asymmetry": 0.33, "isotope": "17O", "quadrupole_coupling_size_MHz": 0.788, "highest_NQR_line_MHz": 0.231}, "O3": {"Vzz_1e21_V_per_m2": 1.06, "asymmetry": 0.69, "isotope": "17O", "quadrupole_coupling_size_MHz": 0.659, "highest_NQR_line_MHz": 0.183}}}, "structure": {"cell": {"a": 5.859, "b": 11.684, "c": 7.878}, "sites": [["Rb", "4a", 0, 0.062, 0], ["Rb", "4a", 0, 0.3952, 0.1402], ["Li", "4a", 0, 0.2012, 0.4188], ["V", "4a", 0, 0.3091, 0.7008], ["O", "4a", 0, 0.1638, 0.6674], ["O", "4a", 0, 0.3656, 0.5002], ["O", "8b", 0.2385, 0.3535, 0.8074]], "relaxed_in": "r²SCAN", "starting_structure": "a measured one from the Crystallography Open Database"}, "ground_state": {"method": "r²SCAN", "program": "dft", "energy_above_hull_meV_per_atom": 0, "magnetic_order": "none"}, "notes_on_the_results": {"notes": ["By Löwdin's projections, V's d orbitals hold 3.35 electrons, and dxy + dx²−y² − (dxz + dyz)/2 − dz² is +0.03, with z along the axis of Vzz. These counts move charge from anions to cations, so they compare only between sites with like neighbours, and to about 0.03 electron. A positive imbalance makes Vzz more positive, but uneven p orbitals, which aren't counted, often outweigh it.", "Where the asymmetry is near 1, Vzz's sign and axis say little."]}, "run_times": {"this_property": ["r²SCAN single point with electric field gradients (16 atoms, 160 k-points): 27 s on 4 vCPUs (AMD EPYC).", "r²SCAN single point (16 atoms, 160 k-points): 27 s on 4 vCPUs (AMD EPYC).", "Together these used 3.6 vCPU-minutes."]}}